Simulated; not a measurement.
{"formula": "Zn5Ge", "space_group": "Cmmm", "property": "orbital make-up of the electronic states", "method": {"name": "r²SCAN, with Löwdin's projections of the states", "program": "our DFT code", "known_error": "In our tests on 61 crystals, our DFT code and VASP agreed within 0.05 eV on a centre and 1 point on a share nine times in ten, but another choice of orbitals often changes a share by 10 to 60% of itself, and typically moves a centre by 0.1 eV, or by 0.3 for an early metal's d and 0.7 for a metal's p."}, "notes": ["Our DFT code projects the states on free atoms' orbitals, made orthogonal by Löwdin's method, and our own script averages over energy, so counts and shares are approximate.", "A shell's centre is the mean energy of the middle 80% of its filled states, over all its element's atoms, and its marks are the means around their 10% and 90% points. Its count includes its share of the bonds, so a formally empty shell has one too.", "In our tests against measurement (in arXiv:1505.05245 and arXiv:2007.11150), r²SCAN put the d states of Zn and Cd 1.6 to 3.2 eV too high.", "Energies are from the Fermi level, and states are counted down to −17 eV. A shell may have gaps between its marks, so its centre is a mean and needn't be a level. Weight in a distant band can pull a mark far out, and the centre too.", "Densities of states are of both spins, and are converged to about 5%, except beside narrow peaks and in dips. Those at the Fermi level are averaged over about 0.1 eV, so beside a steep edge they take in its tail."], "caution": "Some of these results are doubtful; see the notes after them.", "values": {"filled_shells": {"Zn 3d": {"electrons_per_atom": 10.0, "centre_eV": -7.91, "lower_mark_eV": -8.5, "upper_mark_eV": -7.4}, "Ge 4s": {"electrons_per_atom": 1.9, "centre_eV": -8.69, "lower_mark_eV": -11.4, "upper_mark_eV": -3.1}, "Ge 4p": {"electrons_per_atom": 3.8, "centre_eV": -3.97, "lower_mark_eV": -8.3, "upper_mark_eV": -1.0}}, "states_at_the_fermi_level_per_eV_per_atom": 0.28, "mean_states_per_eV_per_atom_in_ranges_from_the_fermi_level": {"−1.5 to 0 eV": 0.28, "−0.3 to 0 eV": 0.29, "0 to 0.3 eV": 0.29, "0 to 1.5 eV": 0.29}, "shares_at_the_fermi_level_percent": {"Ge 4p": 22, "Zn 3d": 3, "Ge 4s": 2, "the rest": 73}, "states_at_the_fermi_level_per_eV_per_atom_of_its_element": {"Zn 3d": 0.009, "Ge 4s": 0.04, "Ge 4p": 0.37}}, "structure": {"cell": {"a": 3.918, "b": 11.859, "c": 3.916}, "sites": [["Zn", "2a", 0, 0, 0], ["Zn", "4i", 0, 0.3285, 0], ["Zn", "4j", 0, 0.1714, 0.5], ["Ge", "2c", 0.5, 0, 0.5]], "relaxed_in": "r²SCAN", "starting_structure": "a calculated one from the Alexandria database"}, "ground_state": {"method": "r²SCAN", "program": "our DFT code", "energy_above_hull_meV_per_atom": 130, "magnetic_order": "none"}, "notes_on_the_results": {"notes": ["Within 1.5 eV of the Fermi level the density of states, per eV and atom and averaged over about 0.1 eV, is highest (0.31) at the upper end of that range. Within 1.5 eV of the Fermi level it is lowest (0.27) at −1.05 eV.", "The rest of the states lies in shells that aren't named, such as most elements' outer s, or in no orbital, as between the atoms. At the Fermi level it is so large that the named shells are a poor description. Most metals' empty p shells aren't projected on, so their neighbours' counts and shares take in part of that weight."]}, "run_times": {"this_property": ["Our DFT code, r²SCAN single point with density of states (6 atoms, 900 k-points, 5,508-point k-mesh for the density of states): 16 s on 16 vCPUs (AMD EPYC)."]}}